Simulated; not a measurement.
{"title": "an adsorbed RuF₂ taking F from the terrace, and leaving as RuF₃, on Ru(0001) with 1 F on the cell's terrace", "sort": "a metal adatom's uptake of a ligand, and its desorption", "process": "chemical etching, by neutral molecules or atoms in a vacuum, with no ions, light or solvent", "equation": "*RuF₂ + *F → RuF₃(g)", "notation": "A star marks an atom or group that is bound to the metal, and (g) one molecule in the gas. The adatom is written with every ligand that touches it, whether or not that also touches the terrace.", "surface": "Ru(0001), with one Ru adatom as *RuF₂, and 1 further F on the terrace in each cell (1.0 per nm²). A learned potential relaxed 240 arrangements, and DFT 3 of the lowest that have just those ligands on the adatom, a further F near it and a whole terrace. The lowest that kept those ligands and the terrace in DFT is used, and another form may be lower.", "series": [{"series": "A metal's adatom takes a ligand from the terrace and desorbs (the element that it takes: F; the atoms of that element that it already has: 2; its other ligands, which are O atoms: 0; the atoms of that element on the cell's terrace: 1)", "what_changes": "the metal and its face", "here": "Ru on Ru(0001)"}, {"series": "A metal's adatom takes a ligand from the terrace and desorbs (the metal and its face: Ru on Ru(0001); the atoms of that element that it already has: 2; its other ligands, which are O atoms: 0; the atoms of that element on the cell's terrace: 1)", "what_changes": "the element that it takes", "here": "F"}, {"series": "A metal's adatom takes a ligand from the terrace and desorbs (the metal and its face: Ru on Ru(0001); the element that it takes: F; its other ligands, which are O atoms: 0; the atoms of that element on the cell's terrace: 1)", "what_changes": "the atoms of that element that it already has", "here": 2}, {"series": "A metal's adatom takes a ligand from the terrace and desorbs (the metal and its face: Ru on Ru(0001); the element that it takes: F; the atoms of that element that it already has: 2; the atoms of that element on the cell's terrace: 1)", "what_changes": "its other ligands, which are O atoms", "here": 0}, {"series": "A metal's adatom takes a ligand from the terrace and desorbs (the metal and its face: Ru on Ru(0001); the element that it takes: F; the atoms of that element that it already has: 2; its other ligands, which are O atoms: 0)", "what_changes": "the atoms of that element on the cell's terrace", "here": 1}], "method": {"slab": "The slab was cut from the bulk crystal, with 4 atomic layers. The lowest 2 are held at the bulk's places. For this record DFT relaxed all but the 32 held atoms of the slab's 68 (Ru₆₅F₃), in a periodic cell of 10.79 by 10.79 Å at 120° (1.01 nm²) that is 22.5 Å high.", "dft": "Plane-wave PAW DFT, with a cutoff of 570 eV (around which the plane waves fade out), a 3×3 mesh of k-points shifted from Γ by 0.5 and 0.5 of a step, Gaussian smearing of 0.2 eV and a dipole correction. Each gas is one molecule in a box, at the same cutoff. Structures were converged on r²SCAN+rVV10's own forces, to 0.03 eV/Å unless a doubt says otherwise, by our optimiser, in which a learned potential only chooses the next point. Each energy is then a single point with a search for lower electronic states, magnetic ones included. The values in rev-vdW-DF2 and RPBE are such single points on r²SCAN+rVV10's structures, and not those methods' own minima or saddles. RPBE has no dispersion term, so can put a state that dispersion binds, as it does a large adsorbed molecule, far too high.", "search": "Paths were searched with the potential PET-MAD (PET-MAD-S 1.6, learned from r²SCAN without spin), with D3(BJ) added. From 2 choices of reacting atoms it relaxed 325 poses with the bonds half made, tried to climb from 5 of them to saddles, and drove the bonds from 30 other starts, and found 31 paths, repeats included. The choices were of these sorts: with F pulled along the terrace; with F pulled off the terrace. 6 of the lowest paths were then tried in DFT. The record gives the lowest, preferring those without side reactions. Each saddle has a negative curvature in DFT, and was followed down on both sides. A lower path, or another reaction altogether, may exist. Beside those counts, a second search from 23 new starts, with another learned potential, offered DFT two further paths. A further search with the first potential set a terrace's F down all around the group, and pulled it in from 6 places where it came to rest. That gave no path, or none that looked clearly better, for DFT to follow.", "zero_point_terms": "They are harmonic, from the vibrations of 9 atoms at and around the reacting bonds, with all the others held.", "warnings": "The optimiser's points go through the program's interface for dynamics, which can warn of a trajectory's energy whenever the search jumps to an unrelated structure. A real change of electronic state at a given structure shows against its single point, and is then listed as a doubt."}, "known_errors": ["This sort of step hasn't been checked against measurements. In a related check of 14 measured bonds of H, O, Cl and I atoms to metals, r²SCAN+rVV10 overbound by a mean 12% (28% in the four with a halogen), where RPBE erred by 5%.", "In 25 such steps whose site and path were searched again, from other seeds and harder, the barrier moved by a mean 0.09 eV (16%). It fell by 0.1 to 0.2 eV in four, and rose by 0.1 to 0.5 eV in six. ", "Energies are electronic ones, extrapolated to no smearing, with no zero-point, thermal or entropy terms and no spin–orbit coupling. They hold for this slab and coverage, and the slab's size wasn't varied for this case.", "The adatom stands for one that a step edge, an ion or earlier etching has supplied, and the cost of making it isn't included. Real metals often etch through a thicker reacted layer, or as dimers and trimers, which weren't calculated."], "doubts": ["The leaving molecule has an open shell, for which semilocal DFT without spin–orbit coupling is less sure. That bears only on the energies to the gas.", "Some of these results are doubtful; see the notes after them."], "reacting_bonds": {"mechanism_searched": "The adatom binds one more F, which may also stay bound to the terrace. The path ends at the adsorbed RuF₃, if that has a minimum, and the desorption is then given only as an energy.", "bonds_to_form": ["Ru65–F68"], "bonds_free_to_break_or_stay": ["Ru49–F68", "Ru52–F68"]}, "outcome": "One saddle was found on the path. The step's largest rise is from the surface before the step to the products apart. The barrier counts from before a move of 2.9 Å to the path's start, whose own saddle wasn't located. At the path's end the new ligand is clear of the terrace.", "values": [{"quantity": "barrier"}, {"quantity": "reverse barrier"}, {"quantity": "largest rise", "definition": "Each method's own largest rise from one state to a later one, between the reactants and the products, among the states that it calculated. In r²SCAN+rVV10 it's from the surface before the step to the products apart.", "eV": {"r²SCAN+rVV10": 4.51, "rev-vdW-DF2": 4.49, "RPBE": 3.11}, "agreement": "The slab's 2 methods with dispersion span 0.02 eV, or 0% of r²SCAN+rVV10's value."}, {"quantity": "reaction energy", "definition": "The energy of the products apart less that of the surface before the step. It's negative where the step releases energy. The surface after was relaxed from this path's end, and may not be in its lowest form.", "eV": {"r²SCAN+rVV10": 4.51, "rev-vdW-DF2": 4.34, "RPBE": 2.88}, "agreement": "The slab's 2 methods with dispersion agree on the sign, and span 0.17 eV, or 4% of r²SCAN+rVV10's value. RPBE, without dispersion, has the same sign as r²SCAN+rVV10."}, {"quantity": "reaction energy before anything leaves", "definition": "The energy of the path's end less that of the surface before the step. The path's end may not be the adsorbed product's lowest form.", "eV": {"r²SCAN+rVV10": 0.02, "rev-vdW-DF2": -0.16, "RPBE": -0.23}, "agreement": "The slab's 2 methods with dispersion lie on both sides of zero, and span 0.18 eV.", "zero_point_term_to_add_eV": {"r²SCAN+rVV10": 0.03}}, {"quantity": "desorption energy of what leaves", "definition": "The energy of the products apart less that of the path's end. It includes the surface's relaxation afterwards, and no barrier to it was searched for. The path's end may not be the adsorbed product's lowest form.", "eV": {"r²SCAN+rVV10": 4.49, "rev-vdW-DF2": 4.49, "RPBE": 3.11}, "agreement": "The slab's 2 methods with dispersion agree on the sign, and span 0.00 eV, or 0% of r²SCAN+rVV10's value. RPBE, without dispersion, has the same sign as r²SCAN+rVV10."}], "notes": ["A separate search found no form of the adsorbed product that lies more than 0.05 eV below the path's end in r²SCAN+rVV10.", "In rev-vdW-DF2 the atoms' moments differ much from r²SCAN+rVV10's in the surface before the step and the saddle.", "In RPBE the atoms' moments differ much from r²SCAN+rVV10's in the surface before the step and the saddle."], "states": {"about": "All of these are r²SCAN+rVV10's, unless a key names another method. An atom's number is its place in the cell, and a bonded neighbour is any atom within about 1.3 times the sum of the covalent radii, which at a saddle can be a mere contact. Energies count from the surface before the step, with any arriving gas far away. An imaginary wavenumber is from DFT's curvature along a direction that the optimiser's model gave, so its size is a lower limit. Atoms' moments are Hirshfeld's. Where a molecule has no bound empty level, its LUMO is a state of its box. A d band's centre is taken from 10 eV below the Fermi level to 5 eV above. The dipole is the whole cell's, and is positive where its positive end is on top.", "in_order": [{"state": "the surface before the step", "is": "a minimum", "energy_eV": 0.0, "lengths_Å": {"Ru65–F68": 4.31, "Ru49–F68": 2.28, "Ru52–F68": 2.24}, "bonded_neighbours_Å": {"Ru49": "F68 2.28, 9 Ru at 2.57 to 2.77", "Ru52": "F68 2.24, 9 Ru at 2.58 to 2.73", "Ru65": "F66 1.98, F67 1.98, Ru54 2.40, Ru59 2.43, Ru58 3.02, Ru55 3.10", "F68": "Ru53 2.23, Ru52 2.24, Ru49 2.28"}, "bader_charges_e": {"Ru49": 0.12, "Ru52": 0.13, "Ru65": 0.73, "F68": -0.67}, "moments_muB": {"cell": 2.43, "Ru49": -0.02, "Ru52": -0.04, "Ru65": 1.64, "F68": 0.0}, "work_function_eV": 5.1, "d_band_centres_from_the_fermi_level_eV": {"Ru49": -1.73, "Ru52": -1.71, "Ru65": -1.63}, "cell's_moment_by_method_muB": {"r²SCAN+rVV10": 2.4, "rev-vdW-DF2": 0.7, "RPBE": 1.2}, "dipole_e_Å": 0.03}, {"state": "the path's start", "is": "a minimum", "energy_eV": 0.13, "lengths_Å": {"Ru65–F68": 3.65, "Ru49–F68": 2.16, "Ru52–F68": 4.41}, "other_bonds_since_the_reactants": "Ru50–F68 formed, and Ru53–F68 parted"}, {"state": "the saddle", "is": "a saddle", "energy_eV": 0.8, "lengths_Å": {"Ru65–F68": 1.97, "Ru49–F68": 3.55, "Ru52–F68": 5.11}, "angles_deg": {"Ru49–F68–Ru65": 107, "Ru52–F68–Ru65": 112}, "imaginary_wavenumber_per_cm": 149, "bonded_neighbours_Å": {"Ru49": "9 Ru at 2.55 to 2.72", "Ru52": "9 Ru at 2.57 to 2.70", "Ru65": "F68 1.97, F66 1.98, F67 2.06, Ru59 2.37, Ru54 2.46, Ru58 2.76", "F68": "Ru65 1.97"}, "bader_charges_e": {"Ru49": -0.02, "Ru52": -0.05, "Ru65": 0.96, "F68": -0.64}, "moments_muB": {"cell": 1.51, "Ru49": -0.06, "Ru52": -0.02, "Ru65": 1.11, "F68": 0.08}, "work_function_eV": 5.6, "dipole_e_Å": -0.24, "other_bonds_since_the_reactants": "Ru53–F68 parted"}, {"state": "the path's end", "is": "a minimum", "energy_eV": 0.02, "lengths_Å": {"Ru65–F68": 1.86, "Ru49–F68": 5.5, "Ru52–F68": 6.91}, "bonded_neighbours_Å": {"Ru49": "9 Ru at 2.57 to 2.71", "Ru52": "9 Ru at 2.57 to 2.70", "Ru65": "F68 1.86, F66 2.00, F67 2.08, Ru54 2.38, Ru59 2.39, Ru58 2.75", "F68": "Ru65 1.86"}, "bader_charges_e": {"Ru49": -0.05, "Ru52": -0.05, "Ru65": 0.96, "F68": -0.56}, "work_function_eV": 6.04, "dipole_e_Å": -0.49, "other_bonds_since_the_reactants": "Ru53–F68 parted"}, {"state": "the surface after the step", "is": "a minimum", "bonded_neighbours_Å": {"Ru49": "9 Ru at 2.57 to 2.70", "Ru52": "9 Ru at 2.57 to 2.70"}, "bader_charges_e": {"Ru49": -0.06, "Ru52": -0.06}, "work_function_eV": 5.15, "dipole_e_Å": 0.02}, {"state": "the leaving gas", "is": "a molecule of RuF₃", "lengths_Å": {"Ru65–F68": 1.83}, "bonded_neighbours_Å": {"Ru65": "F68 1.83, F67 1.85, F66 1.85", "F68": "Ru65 1.83"}, "bader_charges_e": {"Ru65": 1.68, "F68": -0.51}, "moments_muB": {"molecule": 3.0, "Ru65": 2.41, "F66": 0.2, "F67": 0.2, "F68": 0.18}, "homo_lumo_gap_eV": {"r²SCAN+rVV10": 1.47}}]}, "structures": {"about": "Positions in Å of the reacting groups and the atoms that hold them, with the vacuum along +z. The minima and saddles are r²SCAN+rVV10's. The slab is periodic in its plane, so two bonded atoms may be printed a cell apart.", "the path's start": "Ru49 1.34 0.83 12.32; Ru50 -0.01 3.07 12.32; Ru52 8.09 7.79 12.30; Ru54 2.67 3.09 12.30; Ru55 1.33 5.47 12.34; Ru58 5.43 3.10 12.35; Ru59 4.07 5.56 12.35; Ru65 3.43 4.24 14.30; F66 5.14 3.27 14.51; F67 1.71 5.19 14.48; F68 0.62 1.93 14.03", "the saddle": "Ru49 1.35 0.79 12.30; Ru50 -0.02 3.09 12.30; Ru52 8.08 7.79 12.30; Ru54 2.59 3.03 12.34; Ru55 1.36 5.46 12.34; Ru58 5.44 3.09 12.38; Ru59 4.07 5.60 12.36; Ru65 3.70 4.17 14.22; F66 5.36 3.14 14.50; F67 1.94 5.24 14.36; F68 2.53 2.78 14.99", "the path's end": "Ru49 1.35 0.78 12.30; Ru50 -0.01 3.09 12.30; Ru52 8.08 7.79 12.30; Ru54 2.59 3.04 12.35; Ru55 1.35 5.45 12.33; Ru58 5.44 3.09 12.36; Ru59 4.06 5.58 12.35; Ru65 3.65 4.12 14.19; F66 5.36 3.12 14.45; F67 1.86 5.16 14.32; F68 3.50 4.19 16.05"}, "notes_on_the_results": {"doubts": ["The relaxation of the leaving gas ran out of steps, with a largest force of 0.17 eV/Å."]}, "run_times": ["search for an adatom's site with the learned potential PET-MAD and D3(BJ), 2 runs (68 atoms): 606 to 713 s each on 16 vCPUs (AMD EPYC).", "r²SCAN+rVV10 relaxation, with the learned potential PET-MAD choosing the steps, 9 runs (64 to 68 atoms): 198 to 3,851 s each on 16 vCPUs (AMD EPYC, AMD EPYC 9755, Intel Xeon).", "r²SCAN+rVV10 single point, with a search for lower electronic states, 12 runs (64 to 68 atoms): 671 to 1,971 s each on 16 vCPUs (AMD EPYC, AMD EPYC 9755, Intel Xeon).", "r²SCAN+rVV10 relaxations of a molecule in the DFT code, from several shapes and spins (4 atoms): 2,422 s on 8 vCPUs (AMD EPYC).", "search for the step's paths with the learned potential PET-MAD and D3(BJ), 2 runs (68 atoms): 1,334 to 2,868 s each on 16 vCPUs (AMD EPYC, AMD EPYC 9755).", "starts for a second search with the learned potential PET-MAD and D3(BJ), 2 runs (68 atoms): 318 to 325 s each on 8 vCPUs (AMD EPYC, AMD EPYC 9755).", "searches for saddles and their ends with a learned potential, and not DFT, 2 runs (68 atoms): 93 to 149 s each on one shared H100.", "single points on a second search's paths with the learned potential PET-MAD and D3(BJ) (68 atoms): 41 s on 4 vCPUs (Intel Xeon).", "r²SCAN+rVV10 search for saddles and their ends in the DFT code, with the learned potential PET-MAD choosing the steps, 2 runs (68 atoms): 18,532 to 54,362 s each on 16 vCPUs (AMD EPYC 9755, Intel Xeon 6975P-C).", "search for the lowest product with the learned potential PET-MAD and D3(BJ) (68 atoms): 107 s on 16 vCPUs (AMD EPYC 9755).", "r²SCAN+rVV10 relaxation of a molecule in the DFT code, with the learned potential PET-MAD choosing the steps, 4 runs (4 atoms): 288 to 928 s each on 8 vCPUs (AMD EPYC 9755, Intel Xeon).", "r²SCAN+rVV10 single point of a molecule in the DFT code, with a search for lower electronic states, 3 runs (4 atoms): 131 to 228 s each on 8 vCPUs (AMD EPYC 9755, Intel Xeon).", "rev-vdW-DF2 single point of a molecule in the DFT code, with a search for lower electronic states (4 atoms): 46 s on 8 vCPUs (AMD EPYC 9755).", "RPBE single point of a molecule in the DFT code, with a search for lower electronic states (4 atoms): 121 s on 8 vCPUs (Intel Xeon).", "rev-vdW-DF2 single point, with a search for lower electronic states, 3 runs (64 to 68 atoms): 555 to 620 s each on 16 vCPUs (AMD EPYC 9755).", "RPBE single point, with a search for lower electronic states, 3 runs (64 to 68 atoms): 481 to 586 s each on 16 vCPUs (AMD EPYC 9755).", "r²SCAN+rVV10 force constants by finite differences in the DFT code, 5 runs (64 to 68 atoms): 1,513 to 8,688 s each on 16 vCPUs (AMD EPYC 9755).", "single points on a second search's paths with the learned potential PET-MAD and D3(BJ) (68 atoms): 59 s on 8 vCPUs (AMD EPYC 9755).", "rev-vdW-DF2 single points on 3 structures in the DFT code, with a search for lower electronic states (68 atoms): 1,724 s on 16 vCPUs (AMD EPYC 9755).", "RPBE single points on 3 structures in the DFT code, with a search for lower electronic states (68 atoms): 1,834 s on 16 vCPUs (AMD EPYC 9755).", "search for paths from an adatom's other sides with the learned potential PET-MAD and D3(BJ) (68 atoms): 1,115 s on 16 vCPUs (AMD EPYC 9755)."]}